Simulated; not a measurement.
{"formula": "Pb2Bi2Te5", "space_group": "P-3m1", "property": "orbital make-up of the electronic states", "method": {"name": "r²SCAN+rVV10, with Löwdin's projections of the states", "program": "our DFT code", "known_error": "In our tests on 61 crystals, our DFT code and VASP agreed within 0.05 eV on a centre and 1 point on a share nine times in ten, but another choice of orbitals often changes a share by 10 to 60% of itself, and typically moves a centre by 0.1 eV, or by 0.3 for an early metal's d and 0.7 for a metal's p."}, "notes": ["Our DFT code projects the states on free atoms' orbitals, made orthogonal by Löwdin's method, and our own script averages over energy, so counts and shares are approximate.", "A shell's centre is the mean energy of the middle 80% of its filled states, over all its element's atoms, and its marks are the means around their 10% and 90% points. Its count includes its share of the bonds, so a formally empty shell has one too.", "Energies are from the Fermi level, and states are counted down to −17 eV. A shell may have gaps between its marks, so its centre is a mean and needn't be a level. Weight in a distant band can pull a mark far out, and the centre too.", "Densities of states are of both spins, and are converged to about 5%, except beside narrow peaks and in dips. Those at the Fermi level are averaged over about 0.1 eV, so beside a steep edge they take in its tail.", "The rest of the states lies in shells that aren't named, such as most elements' outer s, or in no orbital, as between the atoms.", "These states are calculated without spin–orbit coupling, which would split Bi 6p, Pb 6p and Te 5p."], "caution": "The crystal's structure or ground state is in some doubt; see the notes after the results.", "values": {"filled_shells": {"Pb 6s": {"electrons_per_atom": 1.9, "centre_eV": -8.02, "lower_mark_eV": -10.9, "upper_mark_eV": -3.1}, "Pb 6p": {"electrons_per_atom": 2.0, "centre_eV": null, "lower_mark_eV": null, "upper_mark_eV": -1.1}, "Bi 6s": {"electrons_per_atom": 2.0, "centre_eV": -11.68, "lower_mark_eV": -13.7, "upper_mark_eV": -5.7}, "Bi 6p": {"electrons_per_atom": 2.6, "centre_eV": null, "lower_mark_eV": null, "upper_mark_eV": -2.1}, "Te 5s": {"electrons_per_atom": 1.8, "centre_eV": -11.33, "lower_mark_eV": -13.0, "upper_mark_eV": -7.7}, "Te 5p": {"electrons_per_atom": 4.3, "centre_eV": -2.85, "lower_mark_eV": -5.7, "upper_mark_eV": -1.3}}, "states_at_the_fermi_level_per_eV_per_atom": 0.069, "mean_states_per_eV_per_atom_in_ranges_from_the_fermi_level": {"−1.5 to 0 eV": 0.34, "−0.3 to 0 eV": 0.11, "0 to 0.3 eV": 0.15, "0 to 1.5 eV": 0.49}, "shares_at_the_fermi_level_percent": {"Bi 6p": 47, "Te 5p": 34, "Te 5s": 7, "Pb 6p": 6, "Pb 6s": 3, "the rest": 3}, "states_at_the_fermi_level_per_eV_per_atom_of_its_element": {"Pb 6s": 0.008, "Pb 6p": 0.02, "Bi 6s": 0.001, "Bi 6p": 0.15, "Te 5s": 0.008, "Te 5p": 0.042}}, "structure": {"cell": {"a": 4.455, "c": 18.454}, "sites": [["Pb", "2c", 0, 0, 0.3368], ["Bi", "2d", "1/3", "2/3", 0.1081], ["Te", "1a", 0, 0, 0], ["Te", "2d", "1/3", "2/3", 0.4227], ["Te", "2d", "1/3", "2/3", 0.8005]], "relaxed_in": "r²SCAN+rVV10", "starting_structure": "a calculated one from the Materials Project"}, "ground_state": {"method": "r²SCAN+rVV10", "program": "our DFT code", "energy_above_hull_meV_per_atom": 68, "magnetic_order": "none"}, "notes_on_the_results": {"notes": ["Part of Pb 6p lies far down, among the s bands, which pull its lower mark down to −10.0 eV, and can pull its centre too, which comes out at −3.21 eV, so neither is given as a value.", "Part of Bi 6p lies far down, among the s bands, which pull its lower mark down to −9.6 eV, and can pull its centre too, which comes out at −4.34 eV, so neither is given as a value.", "Within 1.5 eV of the Fermi level the density of states, per eV and atom and averaged over about 0.1 eV, is highest (0.93) at +1.00 eV. It stays above half of that from +0.43 to +1.23 eV. Within 1.5 eV of the Fermi level it is lowest (0.064) at −0.05 eV.", "The remaining notes are on the crystal's structure and ground state.", "Another structure of this formula, one from Alexandria in space group P-3m1 too but with its atoms arranged differently, lies 60 meV per atom below the crystal.", "The ground state's bands, in r²SCAN+rVV10, touch or overlap only slightly, and that functional can close a real gap.", "Spin–orbit coupling takes the ground state's density of states at the Fermi level from 0.07 to 0.04 per eV per atom."]}, "run_times": {"this_property": ["Our DFT code, r²SCAN+rVV10 single point with density of states (9 atoms, 192 k-points, 1,156-point k-mesh for the density of states): 20 s on 16 vCPUs (AMD EPYC)."]}}